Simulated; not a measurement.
{"formula": "NbNi4Al3", "space_group": "R-3m", "property": "orbital make-up of the electronic states", "method": {"name": "r²SCAN, with Löwdin's projections of the states", "program": "our DFT code", "known_error": "In our tests on 61 crystals, our DFT code and VASP agreed within 0.05 eV on a centre and 1 point on a share nine times in ten, but another choice of orbitals often changes a share by 10 to 60% of itself, and typically moves a centre by 0.1 eV, or by 0.3 for an early metal's d and 0.7 for a metal's p."}, "notes": ["Our DFT code projects the states on free atoms' orbitals, made orthogonal by Löwdin's method, and our own script averages over energy, so counts and shares are approximate.", "A shell's centre is the mean energy of the middle 80% of its filled states, over all its element's atoms, and its marks are the means around their 10% and 90% points. Its count includes its share of the bonds, so a formally empty shell has one too.", "Energies are from the Fermi level, and states are counted down to −12 eV, or −17 for Nb 4d and Al 3p. A shell may have gaps between its marks, so its centre is a mean and needn't be a level. Weight in a distant band can pull a mark far out, and the centre too.", "Densities of states are of both spins, and are converged to about 5%, except beside narrow peaks and in dips. Those at the Fermi level are averaged over about 0.1 eV, so beside a steep edge they take in its tail.", "The rest of the states lies in shells that aren't named, such as most elements' outer s, or in no orbital, as between the atoms. Most metals' empty p shells aren't projected on, so their neighbours' counts and shares take in part of that weight."], "values": {"filled_shells": {"Nb 4d": {"electrons_per_atom": 4.4, "centre_eV": -3.16, "lower_mark_eV": -5.7, "upper_mark_eV": -0.4}, "Ni 3d": {"electrons_per_atom": 8.9, "centre_eV": -2.41, "lower_mark_eV": -3.9, "upper_mark_eV": -1.0}, "Al 3p": {"electrons_per_atom": 2.4, "centre_eV": -4.18, "lower_mark_eV": -7.8, "upper_mark_eV": -1.1}}, "states_at_the_fermi_level_per_eV_per_atom": 0.58, "mean_states_per_eV_per_atom_in_ranges_from_the_fermi_level": {"−1.5 to 0 eV": 0.61, "−0.3 to 0 eV": 0.66, "0 to 0.3 eV": 0.5, "0 to 1.5 eV": 0.48}, "shares_at_the_fermi_level_percent": {"Ni 3d": 48, "Nb 4d": 26, "Al 3p": 16, "the rest": 10}, "states_at_the_fermi_level_per_eV_per_atom_of_its_element": {"Nb 4d": 1.23, "Ni 3d": 0.56, "Al 3p": 0.24}}, "structure": {"cell": {"a": 4.108, "c": 20.565}, "sites": [["Nb", "3a", 0, 0, 0], ["Ni", "6c", 0, 0, 0.1252], ["Ni", "6c", 0, 0, 0.38], ["Al", "3b", 0, 0, 0.5], ["Al", "6c", 0, 0, 0.2483]], "relaxed_in": "r²SCAN", "starting_structure": "a calculated one from the Alexandria database"}, "ground_state": {"method": "r²SCAN", "program": "our DFT code", "energy_above_hull_meV_per_atom": 54, "magnetic_order": "none"}, "notes_on_the_results": {"notes": ["Within 1.5 eV of the Fermi level the density of states, per eV and atom and averaged over about 0.1 eV, is highest (0.97) at −0.70 eV. It stays above half of that from −0.97 to +0.23 eV. Within 1.5 eV of the Fermi level it is lowest (0.23) at −1.20 eV."]}, "run_times": {"this_property": ["Our DFT code, r²SCAN single point with density of states (8 atoms, 10×10×10 k-mesh, 19×19×19 k-mesh for the density of states): 27 s on 16 vCPUs (Intel Xeon)."]}}